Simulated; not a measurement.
{"formula": "SrMoO4", "space_group": "I4_1/a", "property": "the elastic constants, and the bulk, shear and Young's moduli, in a hybrid", "method": {"name": "small strains in a hybrid, starting from the crystal as relaxed in r²SCAN0", "program": "dft", "run_in": "r²SCAN0", "as_run": ["The DFT code strained the relaxed crystal in r²SCAN0. Its stresses are corrected for a coarse k-mesh by runs of r²SCAN."], "in_general": "The crystal is strained slightly along each independent direction, in the hybrid that relaxed it and its own magnetic order. Each cell's atoms are relaxed on a coarse k-mesh, and r²SCAN's change of stress on a fine one corrects for that, except in a magnetic or correlated insulator, or where a strain nearly closes r²SCAN's gap. The moduli are Hill's means at 0 K. The DFT code relaxes the crystal and each strained cell's atoms, and gives the stresses. Our own scripts combine them and fit the constants."}, "notes": ["The DFT code strained the relaxed crystal in r²SCAN0. Its stresses are corrected for a coarse k-mesh by runs of r²SCAN."], "values": {"bulk_modulus_in_GPa": 76, "shear_modulus_in_GPa": 38, "Young's_modulus_in_GPa": 97}, "structure": {"origin_choice": 2, "cell": {"a": 5.389, "c": 11.919}, "sites": [["Sr", "4a", 0, 0.25, 0.125], ["Mo", "4b", 0, 0.25, 0.625], ["O", "16f", 0.137, 0.0152, 0.7061]], "relaxed_in": "r²SCAN0", "starting_structure": "a measured one from the Crystallography Open Database"}, "notes_on_the_results": {"notes": ["Elastic constants in GPa (atoms relaxed under strains of about 1%, x along a and y in the plane of a and b): C₁₁ = 129, C₁₂ = 62.9, C₁₃ = 47.1, C₃₃ = 113, C₄₄ = 37.9, C₆₆ = 48.4, C₁₆ = −13.9.", "A polycrystal, by Hill's mean: bulk modulus 75.6 GPa, shear modulus 37.7 GPa, Young's modulus 97.0 GPa, Poisson's ratio 0.29.", "Held at the hybrid's lattice and not its own, and with its atoms relaxed, r²SCAN gives a bulk modulus of 78.4 GPa and a shear modulus of 36.9 GPa."]}, "run_times": {"this_calculation": ["r²SCAN relaxation in a fixed cell for the elastic constants, 5 runs (12 atoms, 128 k-points): from 14 s to 33 s (both of those: 6 steps) on 16 vCPUs, summing to 2.0 min.", "r²SCAN0 relaxation in a fixed cell for the elastic constants, 4 runs (12 atoms, 16 k-points): from 38 s (2 steps) to 2.1 min (6 steps) on 16 vCPUs (AMD EPYC), summing to 5.0 min.", "r²SCAN single point for the elastic constants, 8 runs (12 atoms): from 2 s (16 k-points) to 14 s (128 k-points) on 4 vCPUs, summing to 57 s.", "Together these used 1.9 vCPU-hours."]}}